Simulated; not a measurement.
{"formula": "MgHf2Ru5B2", "space_group": "P4/mbm", "property": "Bader charges", "method": {"name": "r²SCAN, with Bader's analysis of the density", "program": "our DFT code", "known_error": "In our tests on over 100 crystals, our DFT code's and VASP's mean charges of an element differed by 0.01 e in the median, and by about 0.3 e at most, in perchlorates, where our DFT code's match a calculation with all the electrons."}, "notes": ["Sites are numbered by element in the order of the structure's list, and are given only where an element's atoms differ by 0.05 e or more.", "A Bader charge is not an oxidation state: in a salt it's usually smaller, and in an alloy it also counts how the atoms share the space.", "Our own script averages the atoms' charges, and gives any maximum of the density on a bond between two like atoms of a non-metal or metalloid to those atoms.", "Electrons between the atoms, as in an electride, count as an atom's unless the density has a maximum there.", "The values leave out spin–orbit coupling."], "values": {"mean_charges_e": {"Mg": 1.56, "Hf": 1.72, "Ru": -0.87, "B": -0.33}, "charges_of_unlike_sites_e": {"Ru1": -0.52, "Ru2": -0.96}, "mean_basin_volumes_Å3": {"Mg": 4.9, "Hf": 12.4, "Ru": 17.9, "B": 7.6}}, "structure": {"cell": {"a": 9.336, "c": 3.089}, "sites": [["Mg", "2a", 0, 0, 0], ["Hf", "4g", 0.1757, 0.6757, 0], ["Ru", "2c", 0, 0.5, 0.5], ["Ru", "8j", 0.0715, 0.2189, 0.5], ["B", "4g", 0.3747, 0.8747, 0]], "relaxed_in": "r²SCAN", "starting_structure": "a calculated one from the Alexandria database"}, "ground_state": {"method": "r²SCAN", "program": "our DFT code", "energy_above_hull_meV_per_atom": 29, "magnetic_order": "none"}, "run_times": {"this_property": ["Our DFT code, r²SCAN single point with Bader charges (20 atoms, 324 k-points): 41 s on 16 vCPUs (Intel Xeon)."]}}